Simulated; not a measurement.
{"formula": "Ca4Au3Ge", "space_group": "I4/mmm", "property": "orbital make-up of the electronic states", "method": {"name": "r²SCAN, with Löwdin's projections of the states", "program": "our DFT code", "known_error": "In our tests on 61 crystals, our DFT code and VASP agreed within 0.05 eV on a centre and 1 point on a share nine times in ten, but another choice of orbitals often changes a share by 10 to 60% of itself, and typically moves a centre by 0.1 eV, or by 0.3 for an early metal's d and 0.7 for a metal's p."}, "notes": ["Our DFT code projects the states on free atoms' orbitals, made orthogonal by Löwdin's method, and our own script averages over energy, so counts and shares are approximate.", "A shell's centre is the mean energy of the middle 80% of its filled states, over all its element's atoms, and its marks are the means around their 10% and 90% points. Its count includes its share of the bonds, so a formally empty shell has one too.", "Energies are from the Fermi level, and states are counted down to −12 eV, or −17 for Ge 4s and Ge 4p. A shell may have gaps between its marks, so its centre is a mean and needn't be a level. Weight in a distant band can pull a mark far out, and the centre too.", "Densities of states are of both spins, and are converged to about 5%, except beside narrow peaks and in dips. Those at the Fermi level are averaged over about 0.1 eV, so beside a steep edge they take in its tail.", "The rest of the states lies in shells that aren't named, such as most elements' outer s, or in no orbital, as between the atoms. Most metals' empty p shells aren't projected on, so their neighbours' counts and shares take in part of that weight.", "The empty d shell of Ca is projected on for the shares, and not for the counts.", "The d shell of Ca is wide enough to take in part of the neighbours' states, so its weight at the Fermi level can be too high.", "These states are calculated without spin–orbit coupling, which would split Au 5d."], "values": {"filled_shells": {"Au 5d": {"electrons_per_atom": 9.9, "centre_eV": -4.56, "lower_mark_eV": -5.0, "upper_mark_eV": -4.0}, "Ge 4s": {"electrons_per_atom": 1.7, "centre_eV": -7.87, "lower_mark_eV": -8.4, "upper_mark_eV": -4.5}, "Ge 4p": {"electrons_per_atom": 4.1, "centre_eV": -1.43, "lower_mark_eV": -4.1, "upper_mark_eV": -0.4}}, "states_at_the_fermi_level_per_eV_per_atom": 0.43, "mean_states_per_eV_per_atom_in_ranges_from_the_fermi_level": {"−1.5 to 0 eV": 0.46, "−0.3 to 0 eV": 0.46, "0 to 0.3 eV": 0.41, "0 to 1.5 eV": 0.42}, "shares_at_the_fermi_level_percent": {"Ca 3d": 44, "Ge 4p": 17, "Au 5d": 4, "Ge 4s": 1, "the rest": 35}, "states_at_the_fermi_level_per_eV_per_atom_of_its_element": {"Ca 3d": 0.38, "Au 5d": 0.041, "Ge 4s": 0.021, "Ge 4p": 0.59}}, "structure": {"cell": {"a": 5.149, "c": 14.224}, "sites": [["Ca", "8g", 0, 0.5, 0.1228], ["Au", "2a", 0, 0, 0], ["Au", "4e", 0, 0, 0.2504], ["Ge", "2b", 0, 0, 0.5]], "relaxed_in": "r²SCAN", "starting_structure": "a calculated one from the Alexandria database"}, "ground_state": {"method": "r²SCAN", "program": "our DFT code", "energy_above_hull_meV_per_atom": 50, "magnetic_order": "none"}, "notes_on_the_results": {"notes": ["Within 1.5 eV of the Fermi level the density of states, per eV and atom and averaged over about 0.1 eV, is highest (0.61) at +1.20 eV. Within 1.5 eV of the Fermi level it is lowest (0.36) at +1.40 eV."]}, "run_times": {"this_property": ["Our DFT code, r²SCAN single point with density of states, 2 runs (8 atoms, 8×8×8 k-mesh, 14×14×14 k-mesh for the density of states): 20 to 21 s each on 16 vCPUs (AMD EPYC).", "Of these, the runs added for the analysis of the shells (methods run: r²SCAN) used 5.3 vCPU-minutes.", "Of these, the runs added for the analysis of the Fermi level (methods run: r²SCAN) used 5.6 vCPU-minutes.", "A calculation may also rest on runs that weren't added for it."]}}